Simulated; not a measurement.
{"formula": "LaCeVN4", "space_group": "Cmcm", "property": "optical response and colour of a metal", "method": {"name": "r²SCAN", "program": "dft", "known_error": "In our tests on 21 metals, its reflectance near 633 nm missed the measured one by 4 percentage points in the median, but by 19 to 28 in copper, TiN and AuAl₂, and in an earlier test by 38 in VN."}, "notes": ["The spectrum is that of independent particles, without local fields or spin–orbit coupling. The free electrons' damping isn't calculated, but taken as 0.1 eV. The transitions between bands are smeared by 0.1 eV, and their lifetimes, which would smooth peaks and dips, are left out.", "A reflectance is a flat surface's at normal incidence, and the colour is that of its mirror reflection in daylight. They and ε are means over polarisations. The film is free-standing and has that mean ε, and the sunlight is AM1.5G. The sphere is far smaller than the wavelength, and a value for a range is a mean over photon energy.", "The remaining notes are on the crystal's structure and ground state.", "r²SCAN leaves the 4f electron of trivalent Ce at the Fermi level, which can make an insulator a metal. A partly filled 4f shell has several states in r²SCAN, and a calculation can end in one that is up to 0.1 eV per atom above the lowest."], "caution": "Some of these results are doubtful; see the notes after them.", "values": {"unscreened_plasma_energy_of_free_electrons_eV": null, "polarisation_of_plasmon_and_onset": "none, as they are those of the mean ε", "lowest_plasmon_eV": null, "interband_onset_eV": null, "reflectance_percent": {"450 nm": 38, "550 nm": 39, "633 nm": 40, "650 nm": 40}, "permittivity_at_633_nm": {"ε1": 12, "ε2": 12}, "interband_ε2": {"0.5 eV": 6.3, "0.75 eV": 5.3, "1 eV": 6.0, "1.25 eV": 8.9, "1.5 eV": 11, "2 eV": 12, "3 eV": 11, "5 eV": 6.7}, "colour_CIELAB": {"L*": 69, "a*": 2, "b*": 1, "C*": 2}, "sunlight_absorbed_by_an_opaque_piece_percent": 61, "daylight_through_a_10_nm_film_percent": 35, "width_of_hyperbolic_range_eV": 0.0, "absorption_of_a_small_sphere_in_water_um2_per_um3": {"400 to 700 nm": 12, "700 to 1350 nm": 3.3}, "mean_interband_ε2_from_800_to_2500_nm": 7.3}, "structure": {"cell": {"a": 5.384, "b": 12.757, "c": 5.418}, "sites": [["La", "4c", 0, 0.1103, 0.25], ["Ce", "4c", 0, 0.3948, 0.25], ["V", "4c", 0, 0.7701, 0.25], ["N", "4c", 0, 0.5607, 0.25], ["N", "4c", 0, 0.91, 0.25], ["N", "8d", 0.25, 0.25, 0]], "relaxed_in": "r²SCAN", "starting_structure": "a calculated one from the Alexandria database"}, "ground_state": {"method": "r²SCAN", "program": "dft", "energy_above_hull_meV_per_atom": 35, "magnetic_order": "none"}, "notes_on_the_results": {"notes": ["In this method it is a semimetal, whose few free carriers depend on how the Fermi level is smeared. Their plasma energy comes out about 1.1 eV (1.3 along a, 0.8 along b and 1.1 along c), which is too rough to count as a value, and the plasmon gets none either.", "Up to 8 eV, the mean ε₂ of the transitions between bands has local peaks of 13 at 2.1 eV, 12 at 2.9 eV, 7.8 at 4.5 eV and 8.1 at 7.2 eV. It is already over 1 at 0.3 eV, the lowest energy that is looked at, so no onset is given.", "At 633 nm, depending on the polarisation, it reflects 39% along a, 41% along b and 39% along c, a contrast of 2 points.", "Between 0.5 and 5 eV, a small sphere of it in water absorbs with its most prominent peak at 3.96 eV, where its cross-section for each volume is 33 μm² per μm³ and ε is 1.6 + 7.0i for the polarisation that absorbs most. By 5 eV that cross-section has risen further, to 43. The sphere's plasmon needs ε₁ near −3.5 and a small ε₂.", "From 7.16 eV to 8 eV, the highest that is looked at, ε₁ is negative for one polarisation and positive for another. But to count as hyperbolic it has to be larger in size than ε₂ in both, and no such range is 0.05 eV wide. Within that stretch it comes nearest at 7.47 eV, where ε is 1.3 + 7.5i along a, −1.3 + 7.6i along b and 1.1 + 7.2i along c.", "Correlation, which makes the electrons of a narrow f band heavier, is left out, so the real plasma energies are probably lower. r²SCAN misplaces the f levels of La and Ce, so the transitions from or to them are unreliable.", "The remaining notes are on the crystal's structure and ground state.", "The ground state's bands, in r²SCAN, touch or overlap only slightly, and that functional can close a real gap."]}, "run_times": {"this_property": ["r²SCAN single point with independent-particle optics (14 atoms, 320 k-points, 80-point k-mesh for the optics, 174 bands, k·p interpolation between the k-points): 3.5 min on 4 vCPUs (Intel Xeon)."]}}